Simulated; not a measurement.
{"material": "amorphous PTaO₅ on monolayer WSe₂", "family": "amorphous insulators on monolayer channels", "design": {"channel": "WSe2", "host": "P", "guest": "Ta", "share": 0.5, "nitrogen": 0}, "what": "one periodic stack of amorphous PTaO₅ and monolayer WSe₂, with two interfaces", "formula": "Ta18W12H8O94P18Se24", "method": "A stack is periodic, with one perfect trigonal prismatic sheet of 12 formula units between the two faces of a film of the insulator. The film was melted and quenched alone by the learned potential PET-MAD, with every mass set to 25 u, and four hydrogens on each face, which extra anions balance (two H₂O in an oxide). Restraints kept it within 21 Å, the anions apart, and each hydrogen on an anion near its face. That potential, with D3's dispersion, laid the sheet on the film and set the stack's height. Then r²SCAN+rVV10 relaxed its atoms for up to about eight steps at Γ, and r²SCAN at one other k-point lined up the sheet and the film's middle by the potentials at their atoms. The insulator's edges are medians over 6 cells of the glass alone, which PET-MAD quenched and r²SCAN relaxed. They are from PBE0 with 1/ε∞ of exact exchange, in one snapshot of PET-MAD's zero-point and 300 K vibrations. The sheet is cut from the 2H crystal, as r²SCAN+rVV10 relaxes that. Its edges are the free sheet's in HSE06, each moved as spin–orbit coupling moves r²SCAN's. The code is our DFT code, but for the crystal, the spin–orbit shifts and the glass's ε∞, which are VASP's.", "check_against_measurements": {"summary": "This method failed its check, against 20 barriers for holes by photoemission on MoS₂ and WS₂ of one or more layers. A change of insulator was 1.31 eV off (root mean square), where 0.5 was allowed and predicting no change gives 1.28. The values were 1.0 eV off, and the worst, one each of TiO₂ and ZnO, 2.5 eV. Three changes of channel on silica were 0.95 eV off, against 0.57. Six conduction edges by internal photoemission were from 0.4 eV too low to 1.4 eV too high. These figures are from before hydrogen was tethered to the anions in the melt. The channel's gap, which the barrier for electrons subtracts, is unchecked, as are the density, the permittivity and the bonds.", "properties": {}}, "caveats": ["The barriers rest on the dipoles of the film's faces, which the potential and the assumed amount of hydrogen set, and the standard errors leave that out. The potential feels no long-range field, and nothing keeps a film unpolarised. So a stack's barriers are for the film's middle, between faces whose own can differ by 2 eV. An insulator that is grown on a sheet may meet it quite differently, and its screening of the sheet's gap isn't included.", "A stack has a gap if r²SCAN gives it over 0.3 eV at its one k-point. The others are averaged in, and the mean is unsound if they are the majority.", "By our own rule, a cell is partly crystallised if its cations' strongest Bragg peak is over half a perfect crystal's. Glassy ones have 0.15 to 0.4 of it, and some lie between.", "The hybrid's gaps of these glasses can miss those of real films by about 2 eV either way. Silica's is 9.9 eV against a measured 8.9 (Afanas'ev and Stesmans, 2000).", "The quick quench leaves defects in some films, such as molecules of water, or silicon with under four anions."], "this_stack": {"electron_barrier_ev": 0.646, "hole_barrier_ev": 3.996, "r2scan_gap_at_one_k_point_ev": 1.485}, "mean_of_all_stacks": {"electron_barrier_ev": 0.126, "hole_barrier_ev": 4.515, "percent_with_a_gap": 87.5}, "partly_crystallised": false, "strongest_bragg_peak_of_the_cations": 0.261, "closest_pair_across_without_hydrogen": {"atoms": "Se–O", "angstrom": 2.85}, "hydrogens_on_no_anion": 0, "quench_ps": 14.7, "structure_from_learned_potential": {"lattice_angstrom": [[11.424, 0.0, 0.0], [-5.712, 9.894, 0.0], [0.0, 0.0, 27.182]], "sites_fractional": [["W", 0.1442, 0.6628, 0.0682], ["Se", 0.8125, 0.3311, 0.0076], ["Se", 0.8133, 0.3308, 0.1301], ["W", 0.3129, 0.997, 0.0685], ["Se", 0.9783, 0.6629, 0.007], ["Se", 0.9793, 0.6637, 0.13], ["W", 0.1459, 0.1638, 0.0681], ["Se", 0.8122, 0.8296, 0.0074], ["Se", 0.8131, 0.8314, 0.1295], ["W", 0.3129, 0.4975, 0.0688], ["Se", 0.9797, 0.1641, 0.0069], ["Se", 0.978, 0.1646, 0.1282], ["W", 0.4791, 0.8307, 0.0688], ["Se", 0.1467, 0.4973, 0.0072], ["Se", 0.1455, 0.4973, 0.1297], ["W", 0.4804, 0.3305, 0.0691], ["Se", 0.146, 0.9965, 0.0071], ["Se", 0.1456, 0.9962, 0.1291], ["W", 0.6461, 0.6636, 0.0689], ["Se", 0.3146, 0.3308, 0.0078], ["Se", 0.3119, 0.3299, 0.1298], ["W", 0.8123, 0.9972, 0.068], ["Se", 0.4799, 0.6651, 0.0084], ["Se", 0.4793, 0.6641, 0.1301], ["W", 0.6459, 0.1645, 0.0689], ["Se", 0.3128, 0.8303, 0.0073], ["Se", 0.3106, 0.8283, 0.1287], ["W", 0.8129, 0.4973, 0.069], ["Se", 0.4793, 0.164, 0.0078], ["Se", 0.4792, 0.163, 0.1301], ["W", 0.9788, 0.8292, 0.0684], ["Se", 0.6466, 0.497, 0.0079], ["Se", 0.6466, 0.4974, 0.1304], ["W", 0.9794, 0.3316, 0.068], ["Se", 0.6455, 0.9975, 0.0074], ["Se", 0.6462, 0.9975, 0.1297], ["O", 0.1213, 0.6408, 0.3298], ["Ta", 0.3264, 0.559, 0.4364], ["O", 0.9696, 0.0841, 0.3063], ["O", 0.9391, 0.1967, 0.5863], ["O", 0.845, 0.8827, 0.3679], ["P", 0.1318, 0.981, 0.5681], ["Ta", 0.9274, 0.0692, 0.3778], ["O", 0.6991, 0.7415, 0.5953], ["O", 0.0572, 0.3992, 0.3097], ["P", 0.1565, 0.5241, 0.3345], ["O", 0.0809, 0.6885, 0.6585], ["Ta", 0.6067, 0.513, 0.4758], ["O", 0.8615, 0.3312, 0.4601], ["O", 0.5652, 0.2577, 0.727], ["O", 0.3133, 0.2488, 0.7529], ["O", 0.3039, 0.587, 0.3117], ["O", 0.2366, 0.2835, 0.6707], ["P", 0.0604, 0.0241, 0.4735], ["Ta", 0.4878, 0.2929, 0.7847], ["P", 0.2668, 0.581, 0.6113], ["Ta", 0.9671, 0.3399, 0.7339], ["O", 0.2667, 0.0477, 0.5469], ["O", 0.358, 0.4776, 0.7245], ["O", 0.3842, 0.551, 0.8184], ["O", 0.6062, 0.6769, 0.3252], ["O", 0.8989, 0.2635, 0.8965], ["Ta", 0.0289, 0.6543, 0.5766], ["O", 0.234, 0.2739, 0.5617], ["O", 0.8438, 0.6346, 0.583], ["O", 0.8365, 0.1401, 0.7294], ["O", 0.2446, 0.5987, 0.668], ["O", 0.7039, 0.5003, 0.3361], ["O", 0.0771, 0.8425, 0.5923], ["O", 0.3493, 0.9182, 0.4765], ["O", 0.153, 0.7841, 0.2391], ["P", 0.859, 0.0301, 0.7055], ["O", 0.4216, 0.6469, 0.6064], ["O", 0.4784, 0.0313, 0.3944], ["O", 0.2095, 0.6542, 0.5825], ["O", 0.5453, 0.8415, 0.2588], ["O", 0.9499, 0.3208, 0.8067], ["O", 0.403, 0.3187, 0.8481], ["O", 0.6716, 0.3552, 0.8217], ["P", 0.8718, 0.2106, 0.8454], ["Ta", 0.5932, 0.7726, 0.6441], ["O", 0.3477, 0.4291, 0.3905], ["O", 0.7021, 0.2379, 0.6544], ["Ta", 0.1008, 0.2274, 0.6188], ["O", 0.9398, 0.0243, 0.4495], ["O", 0.7227, 0.8373, 0.8838], ["O", 0.6718, 0.7312, 0.7969], ["Ta", 0.6345, 0.0893, 0.3568], ["O", 0.3794, 0.8522, 0.3073], ["P", 0.2304, 0.7697, 0.4767], ["Ta", 0.2949, 0.9732, 0.4138], ["O", 0.5685, 0.3908, 0.414], ["O", 0.0805, 0.5446, 0.7326], ["P", 0.6254, 0.2188, 0.8466], ["Ta", 0.4818, 0.7428, 0.3269], ["O", 0.417, 0.343, 0.4947], ["O", 0.9025, 0.4885, 0.2529], ["O", 0.4266, 0.7086, 0.3937], ["O", 0.5925, 0.6727, 0.6944], ["O", 0.0174, 0.9584, 0.5253], ["Ta", 0.3, 0.2639, 0.3659], ["O", 0.7545, 0.6935, 0.5076], ["P", 0.2564, 0.3279, 0.7246], ["O", 0.6658, 0.2769, 0.3602], ["O", 0.2677, 0.7839, 0.7212], ["O", 0.9603, 0.8706, 0.835], ["P", 0.8284, 0.3931, 0.5006], ["O", 0.5553, 0.4727, 0.7721], ["Ta", 0.3753, 0.4529, 0.8721], ["Ta", 0.764, 0.6917, 0.3562], ["O", 0.495, 0.5899, 0.4635], ["O", 0.2233, 0.2049, 0.2993], ["O", 0.7171, 0.4293, 0.4914], ["O", 0.1726, 0.5102, 0.3908], ["Ta", 0.8535, 0.2957, 0.6097], ["O", 0.6165, 0.917, 0.3535], ["O", 0.5895, 0.0736, 0.2879], ["O", 0.9506, 0.4769, 0.6105], ["P", 0.275, 0.3073, 0.5084], ["O", 0.4544, 0.7518, 0.7544], ["O", 0.4714, 0.3049, 0.3317], ["O", 0.7301, 0.638, 0.4197], ["P", 0.7253, 0.6445, 0.5614], ["O", 0.9939, 0.3208, 0.6663], ["O", 0.4172, 0.9572, 0.2208], ["O", 0.491, 0.9897, 0.7427], ["O", 0.4748, 0.8386, 0.6699], ["O", 0.3291, 0.1546, 0.4094], ["O", 0.986, 0.0932, 0.6749], ["P", 0.432, 0.8535, 0.7235], ["P", 0.4785, 0.9314, 0.2645], ["O", 0.1334, 0.7561, 0.5175], ["O", 0.8154, 0.3676, 0.7275], ["O", 0.1128, 0.1877, 0.3845], ["O", 0.5279, 0.579, 0.9063], ["O", 0.2053, 0.3894, 0.9007], ["O", 0.6983, 0.4571, 0.6701], ["O", 0.8919, 0.09, 0.8359], ["O", 0.4802, 0.136, 0.8288], ["P", 0.6924, 0.3391, 0.6931], ["Ta", 0.108, 0.7892, 0.3049], ["Ta", 0.5153, 0.6201, 0.7628], ["O", 0.9503, 0.5264, 0.5214], ["P", 0.0894, 0.0886, 0.2786], ["P", 0.1579, 0.6539, 0.6939], ["O", 0.5927, 0.5115, 0.554], ["O", 0.1904, 0.4324, 0.602], ["O", 0.1725, 0.1744, 0.4792], ["O", 0.7754, 0.2946, 0.5483], ["Ta", 0.8277, 0.8955, 0.8214], ["O", 0.8592, 0.9413, 0.7471], ["O", 0.2189, 0.9252, 0.3505], ["O", 0.2771, 0.6651, 0.4809], ["O", 0.1744, 0.7659, 0.4248], ["O", 0.2399, 0.4109, 0.4876], ["O", 0.7135, 0.1536, 0.8312], ["O", 0.8178, 0.1468, 0.3785], ["O", 0.1158, 0.9526, 0.4433], ["O", 0.0956, 0.0596, 0.6057], ["O", 0.6395, 0.2307, 0.9037], ["O", 0.9275, 0.7234, 0.3225], ["O", 0.088, 0.9567, 0.2782], ["O", 0.0768, 0.1291, 0.2247], ["O", 0.1252, 0.3068, 0.7478], ["O", 0.7403, 0.9432, 0.6684], ["P", 0.604, 0.3689, 0.362], ["H", 0.2447, 0.8466, 0.2263], ["H", 0.8296, 0.4703, 0.2751], ["H", 0.9482, 0.4455, 0.2685], ["H", 0.1051, 0.0848, 0.2007], ["H", 0.1075, 0.3521, 0.9013], ["H", 0.6015, 0.6731, 0.8982], ["H", 0.7304, 0.2497, 0.914], ["H", 0.7707, 0.8749, 0.9141]]}, "structure_after_r2scan": {"lattice_angstrom": [[11.424, 0.0, 0.0], [-5.712, 9.894, 0.0], [0.0, 0.0, 27.182]], "sites_fractional": [["W", 0.144, 0.6801, 0.0663], ["Se", 0.8118, 0.3482, 0.0062], ["Se", 0.8129, 0.3475, 0.1286], ["W", 0.3128, 0.0145, 0.0671], ["Se", 0.9773, 0.6803, 0.0052], ["Se", 0.9793, 0.6812, 0.1287], ["W", 0.1454, 0.1815, 0.0667], ["Se", 0.8112, 0.8465, 0.0059], ["Se", 0.8123, 0.8483, 0.1285], ["W", 0.3123, 0.5151, 0.0672], ["Se", 0.9794, 0.1811, 0.005], ["Se", 0.978, 0.182, 0.1277], ["W", 0.479, 0.8484, 0.0674], ["Se", 0.1459, 0.5143, 0.0052], ["Se", 0.1449, 0.5146, 0.1283], ["W", 0.4799, 0.3473, 0.068], ["Se", 0.1457, 0.0141, 0.0056], ["Se", 0.1455, 0.014, 0.1278], ["W", 0.6446, 0.6802, 0.0676], ["Se", 0.3154, 0.3489, 0.0059], ["Se", 0.3117, 0.3478, 0.1286], ["W", 0.8121, 0.0149, 0.0667], ["Se", 0.4789, 0.6827, 0.0065], ["Se", 0.4782, 0.6814, 0.1291], ["W", 0.6452, 0.1805, 0.0674], ["Se", 0.3125, 0.8481, 0.0053], ["Se", 0.3096, 0.845, 0.1273], ["W", 0.8125, 0.515, 0.0676], ["Se", 0.4786, 0.1811, 0.0062], ["Se", 0.4789, 0.1798, 0.1293], ["W", 0.9784, 0.8467, 0.0669], ["Se", 0.6459, 0.5137, 0.0065], ["Se", 0.646, 0.5145, 0.1295], ["W", 0.9793, 0.3479, 0.0665], ["Se", 0.6451, 0.0145, 0.0054], ["Se", 0.6463, 0.0144, 0.1288], ["O", 0.1286, 0.6366, 0.3306], ["Ta", 0.3241, 0.5485, 0.4357], ["O", 0.9614, 0.0648, 0.3082], ["O", 0.9399, 0.1917, 0.5872], ["O", 0.8397, 0.8724, 0.3737], ["P", 0.136, 0.9782, 0.5696], ["Ta", 0.9219, 0.0599, 0.3794], ["O", 0.7016, 0.7371, 0.5968], ["O", 0.0567, 0.3969, 0.3069], ["P", 0.1585, 0.5169, 0.3338], ["O", 0.08, 0.6821, 0.6585], ["Ta", 0.6053, 0.5059, 0.4771], ["O", 0.8598, 0.3243, 0.4607], ["O", 0.5698, 0.26, 0.7274], ["O", 0.3165, 0.2499, 0.7529], ["O", 0.306, 0.5768, 0.312], ["O", 0.2391, 0.2819, 0.6708], ["P", 0.0616, 0.0175, 0.4734], ["Ta", 0.489, 0.2927, 0.7854], ["P", 0.2706, 0.5794, 0.6114], ["Ta", 0.9714, 0.3414, 0.734], ["O", 0.2723, 0.0436, 0.5495], ["O", 0.3624, 0.4789, 0.7244], ["O", 0.39, 0.5476, 0.8206], ["O", 0.6059, 0.6686, 0.3259], ["O", 0.9007, 0.2644, 0.8963], ["Ta", 0.0305, 0.6503, 0.5768], ["O", 0.227, 0.2636, 0.5609], ["O", 0.8461, 0.6314, 0.5826], ["O", 0.8393, 0.1421, 0.729], ["O", 0.2476, 0.5973, 0.6679], ["O", 0.7028, 0.4914, 0.3388], ["O", 0.0799, 0.838, 0.5929], ["O", 0.3409, 0.9047, 0.473], ["O", 0.159, 0.776, 0.2368], ["P", 0.8596, 0.0305, 0.7051], ["O", 0.4253, 0.6466, 0.6065], ["O", 0.4667, 0.0137, 0.3915], ["O", 0.2119, 0.6514, 0.5824], ["O", 0.5576, 0.8375, 0.2604], ["O", 0.9536, 0.3271, 0.8064], ["O", 0.4059, 0.3173, 0.8476], ["O", 0.6731, 0.3567, 0.8233], ["P", 0.877, 0.2156, 0.8449], ["Ta", 0.5967, 0.7723, 0.6451], ["O", 0.344, 0.4173, 0.3916], ["O", 0.7032, 0.2366, 0.6547], ["Ta", 0.1019, 0.224, 0.6191], ["O", 0.9417, 0.0238, 0.4523], ["O", 0.7341, 0.8564, 0.8845], ["O", 0.6733, 0.7354, 0.7984], ["Ta", 0.6321, 0.08, 0.3581], ["O", 0.3869, 0.8443, 0.3067], ["P", 0.2226, 0.7565, 0.4751], ["Ta", 0.2835, 0.9542, 0.4096], ["O", 0.5607, 0.3803, 0.4157], ["O", 0.0863, 0.5455, 0.7334], ["P", 0.6278, 0.2187, 0.8465], ["Ta", 0.4826, 0.7357, 0.3274], ["O", 0.4174, 0.338, 0.4973], ["O", 0.9289, 0.5334, 0.2617], ["O", 0.4228, 0.6998, 0.3941], ["O", 0.5969, 0.6771, 0.6965], ["O", 0.0237, 0.9564, 0.5262], ["Ta", 0.294, 0.252, 0.3646], ["O", 0.752, 0.6897, 0.5086], ["P", 0.2605, 0.3295, 0.7244], ["O", 0.6559, 0.2647, 0.3629], ["O", 0.27, 0.786, 0.7195], ["O", 0.9655, 0.8768, 0.8336], ["P", 0.8285, 0.3873, 0.5015], ["O", 0.5605, 0.4743, 0.7723], ["Ta", 0.3701, 0.4437, 0.8746], ["Ta", 0.7604, 0.6834, 0.3589], ["O", 0.4913, 0.5808, 0.4643], ["O", 0.2144, 0.1814, 0.2996], ["O", 0.7175, 0.424, 0.4926], ["O", 0.1697, 0.4974, 0.3899], ["Ta", 0.8542, 0.2915, 0.6104], ["O", 0.6166, 0.9085, 0.3563], ["O", 0.5972, 0.067, 0.2891], ["O", 0.9512, 0.4726, 0.6104], ["P", 0.2731, 0.2992, 0.5082], ["O", 0.4486, 0.7458, 0.7558], ["O", 0.4694, 0.3021, 0.3314], ["O", 0.7277, 0.6262, 0.4223], ["P", 0.7262, 0.641, 0.5623], ["O", 0.9997, 0.3219, 0.6661], ["O", 0.4271, 0.9506, 0.221], ["O", 0.4955, 0.9877, 0.7432], ["O", 0.4772, 0.8344, 0.6713], ["O", 0.3214, 0.1375, 0.4053], ["O", 0.9887, 0.0927, 0.6758], ["P", 0.4334, 0.8507, 0.7245], ["P", 0.4883, 0.925, 0.2644], ["O", 0.1309, 0.7499, 0.5171], ["O", 0.8206, 0.3703, 0.7265], ["O", 0.1079, 0.1784, 0.3844], ["O", 0.5223, 0.5683, 0.909], ["O", 0.1932, 0.3735, 0.8957], ["O", 0.702, 0.4578, 0.6695], ["O", 0.9, 0.098, 0.8328], ["O", 0.4847, 0.1348, 0.8265], ["P", 0.6954, 0.34, 0.6931], ["Ta", 0.0926, 0.7653, 0.3003], ["Ta", 0.518, 0.6196, 0.7655], ["O", 0.9517, 0.5197, 0.5219], ["P", 0.0782, 0.0692, 0.278], ["P", 0.1609, 0.6524, 0.6939], ["O", 0.5945, 0.5068, 0.5555], ["O", 0.1962, 0.4304, 0.6021], ["O", 0.1831, 0.1644, 0.4781], ["O", 0.7762, 0.2891, 0.549], ["Ta", 0.8329, 0.9021, 0.8216], ["O", 0.8547, 0.9387, 0.7462], ["O", 0.205, 0.9005, 0.3469], ["O", 0.2691, 0.6523, 0.4804], ["O", 0.1609, 0.7476, 0.424], ["O", 0.2338, 0.3985, 0.4868], ["O", 0.7188, 0.1577, 0.8302], ["O", 0.8162, 0.142, 0.3802], ["O", 0.1086, 0.9406, 0.4419], ["O", 0.0977, 0.0543, 0.6077], ["O", 0.6318, 0.2215, 0.9035], ["O", 0.9192, 0.715, 0.3251], ["O", 0.0745, 0.9364, 0.2745], ["O", 0.0634, 0.1187, 0.2264], ["O", 0.1289, 0.3082, 0.7474], ["O", 0.743, 0.9473, 0.6669], ["P", 0.5986, 0.3605, 0.3636], ["H", 0.2531, 0.8421, 0.2274], ["H", 0.8406, 0.4924, 0.2775], ["H", 0.9631, 0.472, 0.2705], ["H", 0.096, 0.0852, 0.1997], ["H", 0.1015, 0.3475, 0.9056], ["H", 0.5942, 0.6619, 0.903], ["H", 0.7202, 0.2419, 0.9169], ["H", 0.7791, 0.8734, 0.9159]]}, "definitions": "The barrier for holes is the channel's valence edge less the insulator's, and that for electrons is the insulator's conduction edge less the channel's. By our own rule, the glass's valence edge passes over one filled level for every 20 anions, which in oxides usually puts it 0.2 to 0.7 eV under the highest, and with nitrogen can put it further. Its conduction edge passes over up to as many empty levels that are spread over fewer than ten atoms.", "run_times": ["r²SCAN and HSE06 on the channel in our DFT code, 2 runs (3 to 12 atoms): 24 to 45 s each on 16 vCPUs (AMD EPYC, Intel Xeon).", "melt, quench and vibrations of the glass with PET-MAD, 6 runs (105 atoms): 805 to 1,474 s each on 4 vCPUs (AMD EPYC, Intel Xeon).", "r²SCAN relaxation of the glass in our DFT code, 6 runs (105 atoms): 225 to 546 s each on 16 vCPUs (AMD EPYC, Intel Xeon).", "levels of the glass in our DFT code, once with HSE06 and twice with dielectric-dependent PBE0, 6 runs (105 atoms): 241 to 330 s each on 16 vCPUs (AMD EPYC).", "melt and quench of the film with PET-MAD, 16 runs (138 atoms): 1,509 to 2,746 s each on 4 vCPUs (AMD EPYC).", "relaxation of the sheet on the film with PET-MAD and D3, 16 runs (174 atoms): 357 to 805 s each on 4 vCPUs (AMD EPYC, Intel Xeon).", "r²SCAN+rVV10 relaxation of the stack in our DFT code, 16 runs (174 atoms): 94 to 498 s each on 16 vCPUs (AMD EPYC, Intel Xeon)."]}